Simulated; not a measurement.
{"formula": "La8RhPt2", "space_group": "C2/m", "property": "Bader charges", "method": {"name": "r²SCAN, with Bader's analysis of the density", "program": "our DFT code", "known_error": "In our tests on over 100 crystals, our DFT code's and VASP's mean charges of an element differed by 0.01 e in the median, and by about 0.3 e at most, in perchlorates, where our DFT code's match a calculation with all the electrons."}, "notes": ["Sites are numbered by element in the order of the structure's list, and are given only where an element's atoms differ by 0.05 e or more.", "A Bader charge is not an oxidation state: in a salt it's usually smaller, and in an alloy it also counts how the atoms share the space.", "Our own script averages the atoms' charges, and gives any maximum of the density on a bond between two like atoms of a non-metal or metalloid to those atoms.", "The values leave out spin–orbit coupling."], "caution": "Some of these results are doubtful; see the notes after them.", "values": {"mean_charges_e": null}, "structure": {"cell": {"a": 19.239, "b": 4.034, "c": 9.284, "beta": 93.92}, "sites": [["La", "4i", 0.095, 0, 0.5326], ["La", "4i", 0.1546, 0, 0.9737], ["La", "4i", 0.275, 0, 0.666], ["La", "4i", 0.4933, 0, 0.7915], ["Rh", "2a", 0, 0, 0], ["Pt", "4i", 0.3349, 0, 0.263]], "relaxed_in": "r²SCAN", "starting_structure": "a calculated one from the Alexandria database"}, "ground_state": {"method": "r²SCAN", "program": "our DFT code", "energy_above_hull_meV_per_atom": 42, "magnetic_order": "ferromagnetic", "kind_of_order_is_decided_in_this_method": false}, "notes_on_the_results": {"notes": ["A run for this analysis departs from the ground state's: a moment differs by 0.60 μB. So one of the two isn't converged, or they are in different states. For that reason its figures, which follow, don't count as the crystal's values.", "Bader charges, in e, as each element's mean: La +0.75, Rh −1.81 and Pt −2.09.", "Where an element's atoms differ, their charges by site are: La1 +0.43, La2 +1.09, La3 +0.58 and La4 +0.89.", "The atoms' regions have mean volumes, in Å³, of: La 32.4, Rh 31.3 and Pt 34.5.", "The remaining notes are on the crystal's structure and ground state.", "The magnetic order is undecided, since the lowest states are too close to rank with confidence. DFT often gives a metal weak moments that the real one lacks, so this one's may not be real."]}, "run_times": {"this_property": ["Our DFT code, r²SCAN single point with Bader charges (11 atoms, 240 k-points, spin-polarised): 12 min on 16 vCPUs (AMD EPYC)."]}}